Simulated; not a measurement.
{"formula": "Yb2RuB6", "space_group": "Pbam", "property": "relaxed structure and formation energy", "method": {"name": "r²SCAN", "program": "our DFT code", "known_error": "On alloys and other crystals with few anions or none in our tests, it missed measured formation enthalpies by 0.05 eV per atom and volumes by 1.5% on average. Its competing phases and elements may have used any of our builds. Put on one zero, their energies agreed within 0.13 meV per atom in nine of ten, but about one magnetic run in fifty ended in another state."}, "notes": ["A learned potential took the relaxation's first steps, and DFT finished it. No distortion of lower symmetry was looked for, except any that an order of spins or orbitals brings, so the crystal may be unstable against one.", "The values with spin–orbit coupling rest on a further run, with no atom moved and the spins started along c. All the others leave it out. In our tests on six compounds, our DFT code and VASP differed by 0.01 eV per atom on average in the coupling's effect on the formation energy.", "The hull is built from a list of measured and predicted phases of these elements, in the same method. Most of those were relaxed by a learned potential and then loosely by DFT, which in a few left the potential's cell as it was.", "In our tests the cohesive energies of 22 transition metals missed by 0.4 eV per atom on average, and a compound carries its elements' errors in proportion.", "The states at the Fermi level are averaged over about 0.1 eV.", "A label such as Yb1 counts that element's sites, in the structure's order.", "The formation energy is relative to fcc Yb, hcp Ru and α-rhombohedral B.", "Our list of phases has no other structure of this formula, so none was compared.", "r²SCAN binds trivalent Yb too weakly, by about 0.6 eV for each Yb atom beyond its usual error, and divalent YbCl₂ by 0.4, in our tests against measurement. It also puts Yb's filled 4f levels too high, which narrows the gap of a compound of divalent Yb or closes it.", "r²SCAN can give a metal moments that are too large, or that the real one lacks, and can choose the wrong order."], "caution": "Some of these results are doubtful; see the notes after them.", "values": {"formation_energy_eV_per_atom": -0.642, "energy_above_hull_meV_per_atom": 0, "cohesive_energy_eV_per_atom": 5.92, "band_gap_eV": 0.0, "states_at_fermi_level_per_eV_per_atom": 0.77, "unenhanced_sommerfeld_coefficient_mJ_per_K2_per_mol_of_atoms": 1.82, "density_g_per_cm3": 9.14, "volume_Å3_per_atom": 10.34, "magnetic_order": "antiferromagnetic", "kind_of_order_is_decided_in_this_method": false, "net_moment_μB_per_formula_unit": 0.0, "formation_energy_with_spin_orbit_eV_per_atom": -0.669, "band_gap_with_spin_orbit_eV": 0.0, "states_at_fermi_level_with_spin_orbit_per_eV_per_atom": 0.83, "dimensions_of_bonding": 3, "is_polar": false, "nearest_neighbours_Å": {"B–B": 1.72, "Ru–B": 2.32, "Yb–B": 2.55}, "neighbours": {"Yb1": "12 B at 2.55 to 2.58 Å, 2 Ru at 2.81 Å and 6 Yb at 3.16 to 3.59 Å", "Yb2": "14 B at 2.70 to 2.78 Å, 3 Ru (1 at 3.05, 1 at 3.06 and 1 at 3.17 Å) and 5 Yb at 3.43 to 3.59 Å", "Ru": "10 B at 2.32 to 2.37 Å and 5 Yb at 2.81 to 3.17 Å", "B1, B2, B4 and B5": "3 B at 1.72 to 1.83 Å, 2 Ru at 2.32 to 2.37 Å and 4 Yb at 2.55 to 2.77 Å", "B3": "3 B (1 at 1.82, 1 at 1.85 and 1 at 1.92 Å) and 6 Yb (4 at 2.58 and 2 at 2.78 Å)", "B6": "3 B (1 at 1.78, 1 at 1.80 and 1 at 1.85 Å), 2 Ru at 2.35 Å and 4 Yb (2 at 2.57 and 2 at 2.70 Å)"}, "shortest_distances_of_other_pairs_Å": {"Ru–Ru": 3.59}, "lowest_mixture_of_other_formulas": [{"formula": "YbRuB4", "space_group": "Pbam", "share_of_atoms": 0.5, "formation_energy_eV_per_atom": -0.619, "structure_is_from": "the Materials Project"}, {"formula": "Yb2B5", "space_group": "P2_1/c", "share_of_atoms": 0.389, "formation_energy_eV_per_atom": -0.545, "structure_is_by_analogy": true}, {"formula": "YbRuB2", "space_group": "Pnma", "share_of_atoms": 0.111, "formation_energy_eV_per_atom": -0.574, "structure_is_by_analogy": true}], "energy_above_that_mixture_meV_per_atom": -57}, "structure": {"cell": {"a": 9.061, "b": 11.434, "c": 3.593}, "sites": [["Yb", "4g", 0.0577, 0.1303, 0], ["Yb", "4g", 0.1774, 0.4148, 0], ["Ru", "4g", 0.1381, 0.6797, 0], ["B", "4h", 0.0185, 0.2881, 0.5], ["B", "4h", 0.0536, 0.567, 0.5], ["B", "4h", 0.0998, 0.9722, 0.5], ["B", "4h", 0.1301, 0.815, 0.5], ["B", "4h", 0.2089, 0.2352, 0.5], ["B", "4h", 0.2509, 0.0812, 0.5]], "relaxed_in": "r²SCAN", "before_relaxation": {"source": "a calculated one from the Materials Project", "space_group": "Pbam", "cell": {"a": 9.04, "b": 11.334, "c": 3.7}, "sites": [["Yb", "4g", 0.0554, 0.1321, 0], ["Yb", "4g", 0.1722, 0.4134, 0], ["Ru", "4g", 0.143, 0.6801, 0], ["B", "4h", 0.0159, 0.2886, 0.5], ["B", "4h", 0.0549, 0.5669, 0.5], ["B", "4h", 0.0962, 0.9742, 0.5], ["B", "4h", 0.1343, 0.815, 0.5], ["B", "4h", 0.2043, 0.2362, 0.5], ["B", "4h", 0.2483, 0.0812, 0.5]]}}, "notes_on_the_results": {"notes": ["The relaxed crystal is itself among the listed phases, one from the Materials Project, and the Materials Project or the COD lists a sample in its space group.", "The magnetic order is undecided, since the lowest states are too close to rank with confidence."]}, "run_times": {"relaxation_and_ground_state": ["The learned potential PET-MAD, first guess at the structure, which DFT may not use (36 atoms): 15 s on 4 vCPUs (AMD EPYC).", "Our DFT code, r²SCAN single point (36 atoms, 24 k-points, spin-polarised): 46 s on 4 vCPUs (AMD EPYC).", "Our DFT code, r²SCAN single point, 58 runs: from 11 s (36 atoms, 80 k-points, light settings) to 2.1 min (36 atoms, 240 k-points, spin-polarised) on 16 vCPUs (AMD EPYC), summing to 45 min.", "Our DFT code, r²SCAN relaxation (36 atoms, 96 k-points, spin-polarised, 7 steps): 62 s on 16 vCPUs (Intel Xeon).", "Our DFT code, r²SCAN single point with band energies (72 atoms, 120 k-points, bands at 87 k-points, spin-polarised): 2.9 min on 16 vCPUs (AMD EPYC).", "Our DFT code, r²SCAN single point with density of states (72 atoms, 36 k-points, 288-point k-mesh for the density of states, spin-polarised): 1.9 min on 16 vCPUs (AMD EPYC).", "Our DFT code, r²SCAN+SOC single point with density of states (72 atoms, 36 k-points, 288-point k-mesh for the density of states): 8.4 min on 16 vCPUs (AMD EPYC).", "Together these used 16 vCPU-hours."]}}